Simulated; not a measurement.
{"formula": "YCrF7", "space_group": "P2_1/c", "property": "refractive index and optical absorption", "method": {"name": "r²SCAN+U by independent particles, moved to HSE06's gap, without excitons, local fields, phonons or spin–orbit coupling", "program": "dft", "known_error": "We have no test on magnets, and in our tests on 54 other crystals with direct gaps over 1.2 eV, it missed the refractive index measured below the gap by 3% on average."}, "notes": ["The onsets share the error of HSE06's gap. In our tests on 44 magnetic insulators of 3d metals, HSE06 missed the measured gap, mostly an edge of absorption, by 0.7 eV on average, and was usually too wide.", "The remaining notes are on the crystal's structure and ground state.", "In our tests on five chlorides and bromides, the gap in r²SCAN with a U was up to 1.5 eV too narrow. We have tested no fluoride, whose gap may be several eV too narrow.", "r²SCAN+U can choose the wrong magnetic order, or give one to a crystal that really has none."], "caution": "Some of these results are doubtful; see the notes after them.", "structure": {"cell": {"a": 8.657, "b": 5.402, "c": 11.533, "beta": 117.31}, "sites": [["Y", "4e", 0.1904, 0.2336, 0.2652], ["Cr", "4e", 0.2744, 0.7431, 0.0435], ["F", "4e", 0.0293, 0.597, 0.7255], ["F", "4e", 0.0414, 0.7405, 0.9534], ["F", "4e", 0.2569, 0.5538, 0.168], ["F", "4e", 0.2704, 0.0248, 0.1347], ["F", "4e", 0.2843, 0.0448, 0.4573], ["F", "4e", 0.2918, 0.5673, 0.4218], ["F", "4e", 0.4916, 0.2364, 0.3617]], "relaxed_in": "r²SCAN+U (U = 1 eV on Cr)", "starting_structure": "a guess, made by putting other elements into another crystal's structure, and relaxing or resizing it with learned potentials"}, "values": {"refractive_index_at_long_wavelengths": 1.6, "electronic_permittivity": 2.55, "refractive_index_at_589_nm": 1.63, "refractive_index_at_589_nm_by_polarisation": {"along b": 1.58, "at 14° from c": 1.62, "at 41° from a": 1.68}, "birefringence_at_long_wavelengths": 0.075, "birefringence_at_589_nm": 0.09, "abbe_number": 24, "onset_of_direct_absorption_at_1_per_μm_eV": 3.1, "onset_above_band_gap_eV": 0.03, "onset_of_direct_absorption_at_10_per_μm_eV": 4.47, "direct_absorption_at_589_nm_per_μm": 0, "efficiency_of_an_ideal_solar_cell_0.5_μm_thick_by_direct_absorption_percent": 2.2}, "ground_state": {"method": "r²SCAN+U", "program": "dft", "energy_above_hull_meV_per_atom": 0, "magnetic_order": "ferromagnetic", "kind_of_order_is_decided_in_this_method": false}, "notes_on_the_results": {"notes": ["Every transition is moved up by 1.97 eV, which makes the least direct gap 3.07 eV, as in HSE06. That is also its band gap.", "The transition across r²SCAN+U's least direct gap, at Γ, is forbidden or nearly so: its Kane energy 2|p|²/m is under 0.01 eV. No transition at that point up to 3.0 eV higher has a mean Kane energy of 1 eV.", "The polarisations' onsets lie close together: their spread, from where one reaches 1 per μm to where all do, is 0.04 eV.", "Up to 10 eV, the mean ε₂, smoothed by 0.1 eV, has 6 peaks, of which the lowest in energy and the most prominent are 0.37 at 3.3 eV, 0.95 at 5.3 eV, 2.1 at 8.3 eV and 2.7 at 9.5 eV.", "Sunlight (AM1.5G) offers 1.5 mA/cm² above the band gap of 3.07 eV, of which a film 500 nm thick on a mirror, with no reflection at its front, absorbs 0.9. With only the radiative loss of a perfect absorber with that gap, a film's efficiency would be 2.2%. That is as uncertain as the absorption near the edge.", "The shift exceeds the gap that it corrects, so the strength of the absorption near the edge is uncertain. Where that absorption is strong, the index is uncertain too, even at long wavelengths. In a magnet one shift for all transitions is crude, and those within an ion's own shell, which colour many such crystals, are missing.", "The remaining notes are on the crystal's structure and ground state.", "The magnetic order is undecided, since the lowest states are too close to rank with confidence.", "The gap depends on the order: in r²SCAN+U and on the same k-points, another state, with opposed spins and no net moment, has a gap that is 0.17 eV wider."]}, "run_times": {"this_property": ["HSE06 single point with band energies (36 atoms, 18 k-points, bands at 8 k-points, spin-polarised): 3.4 min on 16 vCPUs (AMD EPYC).", "r²SCAN+U single point with independent-particle optics (36 atoms, 96 k-points, 48-point k-mesh for the optics, 296 bands, k·p interpolation between the k-points, spin-polarised): 89 s on 16 vCPUs (AMD EPYC).", "r²SCAN+U single point with independent-particle optics (36 atoms, 96 k-points, 1 k-point for the optics, 86 empty bands, spin-polarised): 2.4 min on 16 vCPUs (AMD EPYC).", "Together these used 2.0 vCPU-hours."]}}